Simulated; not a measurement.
{"formula": "PbBi2Po2S2", "space_group": "R-3m", "property": "relaxed structure and formation energy", "method": {"name": "r²SCAN+rVV10", "program": "dft", "known_error": "On layered crystals in our tests, it missed measured formation enthalpies by 0.08 eV per atom and volumes by 1.9% on average."}, "notes": ["A learned potential took the relaxation's first steps, and DFT finished it. No distortion of lower symmetry was looked for, except any that an order of spins or orbitals brings, so the crystal may be unstable against one.", "The values with spin–orbit coupling rest on a further run, with no atom moved. All the others leave it out. In our tests on four compounds of Pb, formation energies lay 0.12 eV per atom below measured enthalpies on average without the coupling, and 0.03 below with it.", "The hull is built from a list of measured and predicted phases of these elements, in the same method. Most of those were relaxed by a learned potential and then loosely by DFT, which in a few left the potential's cell as it was.", "Without spin–orbit coupling, which lowers free atoms of Tl, Pb, Bi and Po, the cohesive energy is too high.", "The density takes Po's mass number as 209.", "Nearly all the compounds of Po from which the hull is built are copies of like elements' compounds, so a missing competing phase is likelier than usual.", "Polonium has no stable isotope, so this crystal is radioactive.", "Its two gaps alone don't show whether spin–orbit coupling has inverted the bands.", "Without spin–orbit coupling, the gap in r²SCAN+rVV10 of a compound of Pb, Bi or Po can be far wider than the real one, as it is in PbTe and Bi₂Te₃.", "With spin–orbit coupling a gap in r²SCAN+rVV10 is usually too narrow, unless the bands are inverted, so it needn't be nearer the real one than the gap without."], "caution": "Some of these results are doubtful; see the notes after them.", "values": {"formation_energy_eV_per_atom": -0.38, "energy_above_hull_meV_per_atom": 0, "cohesive_energy_eV_per_atom": 3.13, "band_gap_eV": 0.38, "gap_is_direct": true, "least_direct_gap_eV": 0.38, "density_g_per_cm3": 8.47, "volume_Å3_per_atom": 31.0, "magnetic_order": "none", "formation_energy_with_spin_orbit_eV_per_atom": -0.272, "band_gap_with_spin_orbit_eV": 0.06, "least_direct_gap_with_spin_orbit_eV": 0.16, "dimensions_of_bonding": 2, "is_polar": false, "nearest_neighbours_Å": {"Pb–S": 2.98, "Bi–S": 3.02, "Bi–Po": 3.1}, "neighbours": {"Pb": "6 S at 2.98 Å [PbS₆ octahedron]", "Bi": "3 S at 3.02 Å and 3 Po at 3.10 Å", "Po": "3 Bi at 3.10 Å", "S": "3 Pb at 2.98 Å and 3 Bi at 3.02 Å [SPb₃Bi₃ octahedron]"}, "shortest_distances_of_other_pairs_Å": {"Po–Po": 3.98}, "lowest_mixture_of_other_formulas": [{"formula": "Bi2Po2S", "space_group": "R-3m", "share_of_atoms": 0.714, "formation_energy_eV_per_atom": -0.263, "structure_is_by_analogy": true}, {"formula": "PbS", "space_group": "Fm-3m", "share_of_atoms": 0.286, "formation_energy_eV_per_atom": -0.671, "structure_is_from": "the Materials Project"}], "energy_above_that_mixture_meV_per_atom": 0}, "structure": {"cell": {"a": 4.291, "c": 40.824}, "sites": [["Pb", "3a", 0, 0, 0], ["Bi", "6c", 0, 0, 0.4161], ["Po", "6c", 0, 0, 0.1286], ["S", "6c", 0, 0, 0.2927]], "relaxed_in": "r²SCAN+rVV10", "before_relaxation": {"source": "a calculated one, made by putting other elements into a structure from the Materials Project or the Crystallography Open Database, with its cell estimated from like compounds, by learned potentials and a fit to DFT's volumes", "space_group": "R-3m", "cell": {"a": 4.324, "c": 41.659}, "sites": [["Pb", "3a", 0, 0, 0], ["Bi", "6c", 0, 0, 0.4152], ["Po", "6c", 0, 0, 0.1263], ["S", "6c", 0, 0, 0.293]]}}, "notes_on_the_results": {"notes": ["With a gap as narrow as this crystal's, r²SCAN+rVV10 can put the wrong valley lowest, as it does in Ge.", "Through its 6 S, Pb shares edges with 6 Pb and 6 Bi, and corners with 6 Bi. Through its 3 S, Bi shares edges with 3 Pb, and corners with 3 Pb and 6 Bi (Bi–S–Bi 91°). That count leaves out Po.", "The strongest bonds, judged by their lengths, form layers, and the shortest contact between those is Po–Po at 3.98 Å.", "The formation energy is relative to fcc Pb, rhombohedral Bi, simple cubic Po and orthorhombic S₈.", "The relaxed crystal is itself among the listed phases, one built by analogy with a form of PbBi₂Te₂S₂.", "No moments survive from a start with parallel spins.", "The band gap is direct, at the zone-boundary point k = (0, 0, 1.5). Here k is in the reciprocal axes of the conventional cell."]}, "run_times": {"relaxation_and_ground_state": ["r²SCAN+rVV10 single point, 2 runs (7 atoms): 16 s (64 k-points) and 26 s (49 k-points, spin-polarised) on 4 vCPUs.", "r²SCAN+rVV10 relaxation, 2 runs (7 atoms): 76 s (49 k-points, 16 steps) and 2.4 min (196 k-points, 14 steps) on 4 vCPUs (AMD EPYC).", "r²SCAN+rVV10 single point with band energies, 3 runs (7 atoms, 98 k-points): from 13 s (bands at 12 k-points) to 24 s (bands at 3 k-points) on 4 vCPUs, summing to 58 s.", "r²SCAN+rVV10+SOC single point with band energies (7 atoms, 64 k-points, bands at 7 k-points): 1.9 min on 4 vCPUs (Intel Xeon Platinum 8259CL).", "r²SCAN+rVV10+SOC single point with band energies (7 atoms, 64 k-points, with a search for the band edges over many further k-points): 2.9 min on 16 vCPUs (AMD EPYC).", "Together these used 75 vCPU-minutes."]}}